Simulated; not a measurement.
{"formula": "La3RuAl3Ge2", "space_group": "P-62m", "property": "plasma frequency and Fermi velocity", "method": {"name": "r²SCAN", "program": "The DFT code and BoltzTraP2 26.3.1", "known_error": "In our tests on 28 metals, its plasma frequencies missed the measured ones by 13% in the median and were mostly too high, most of all in the magnets Fe and FeSn, at 1.7 and 2.6 times the measured."}, "notes": ["BoltzTraP2 interpolated the bands from 96 irreducible k-points. The sums over the Fermi surface are at 300 K, without spin–orbit coupling. The plasma frequency is Drude's, unscreened. All electrons are taken to have one mean free path λ, which isn't calculated. Correlations that make electrons heavier are left out."], "structure": {"cell": {"a": 7.273, "c": 4.434}, "sites": [["La", "3f", 0.4071, 0, 0], ["Ru", "1a", 0, 0, 0], ["Al", "3g", 0.7832, 0, 0.5], ["Ge", "2d", "1/3", "2/3", 0.5]], "relaxed_in": "r²SCAN", "starting_structure": "a calculated one from the Alexandria database"}, "values": {"plasma_frequency_eV": 2.47, "rms_fermi_velocity_1e5_m_per_s": 3.35, "resistivity_times_mean_free_path_1e-16_ohm_m2": 28.7, "lowest_plasma_frequency_eV": 2.28, "highest_plasma_frequency_eV": 2.81, "resistivity_times_mean_free_path_along_best_axis_1e-16_ohm_m2": 20.1, "resistivity_times_mean_free_path_along_worst_axis_1e-16_ohm_m2": 36.5}, "ground_state": {"method": "r²SCAN", "program": "dft", "energy_above_hull_meV_per_atom": 72, "magnetic_order": "none"}, "notes_on_the_results": {"notes": ["The plasma frequency is 2.28 eV in the ab plane and 2.81 along c, with a root mean square of 2.47. On their own k-mesh, these sums have 0.47 states per eV and atom at the Fermi level.", "The resistivity times λ is 36.5 × 10⁻¹⁶ Ω m² in the ab plane and 20.1 along c, with a harmonic mean of 28.7."]}, "run_times": {"this_property": ["r²SCAN single point with band energies, 2 runs (9 atoms, 324 k-points): 21 s (bands at 48 k-points) and 28 s (bands at 96 k-points) on 4 vCPUs (AMD EPYC).", "r²SCAN single point with band energies (9 atoms, 324 k-points, bands at 320 k-points): 20 s on 16 vCPUs (AMD EPYC).", "BoltzTraP2, band interpolation and Boltzmann transport, 2 runs (9 atoms, 6 bands): 3 s (96 irreducible k-points) and 4 s (48 irreducible k-points) on 4 vCPUs (AMD EPYC).", "Together these used 9.1 vCPU-minutes."]}}